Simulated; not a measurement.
{"formula": "Cd2GeSiAs4", "space_group": "I-4", "property": "orbital make-up of the electronic states", "method": {"name": "r²SCAN+rVV10, with Löwdin's projections of the states", "program": "our DFT code", "known_error": "In our tests on 61 crystals, our DFT code and VASP agreed within 0.05 eV on a centre and 1 point on a share nine times in ten, but another choice of orbitals often changes a share by 10 to 60% of itself, and typically moves a centre by 0.1 eV, or by 0.3 for an early metal's d and 0.7 for a metal's p."}, "notes": ["Our DFT code projects the states on free atoms' orbitals, made orthogonal by Löwdin's method, and our own script averages over energy, so counts and shares are approximate.", "A shell's centre is the mean energy of the middle 80% of its filled states, over all its element's atoms, and its marks are the means around their 10% and 90% points. Its count includes its share of the bonds, so a formally empty shell has one too.", "In our tests against measurement (in arXiv:1505.05245 and arXiv:2007.11150), r²SCAN put the d states of Zn and Cd 1.6 to 3.2 eV too high.", "Energies are from the valence-band top, and states are counted down to −17 eV. A shell may have gaps between its marks, so its centre is a mean and needn't be a level. Weight in a distant band can pull a mark far out, and the centre too.", "The shares of the highest filled and the lowest empty state are means over any states that are degenerate with them. Those within 0.3 eV can differ, since a flatter band nearby can outweigh that state.", "The rest of the states lies in shells that aren't named, such as most elements' outer s, or in no orbital, as between the atoms. At the lowest empty state it is so large that the named shells are a poor description. Most metals' empty p shells aren't projected on, so their neighbours' counts and shares take in part of that weight."], "caution": "Some of these results are doubtful; see the notes after them.", "structure": {"cell": {"a": 5.925, "c": 11.07}, "sites": [["Cd", "2a", 0, 0, 0], ["Cd", "2c", 0, 0.5, 0.25], ["Ge", "2b", 0, 0, 0.5], ["Si", "2d", 0, 0.5, 0.75], ["As", "8g", 0.2159, 0.2557, 0.6278]], "relaxed_in": "r²SCAN+rVV10", "starting_structure": "a calculated one from the Open Quantum Materials Database"}, "values": {"filled_shells": {"Cd 4d": {"electrons_per_atom": 10.0, "centre_eV": -8.58, "lower_mark_eV": -8.9, "upper_mark_eV": -8.2}, "Ge 4s": {"electrons_per_atom": 1.3, "centre_eV": -9.57, "lower_mark_eV": -13.0, "upper_mark_eV": -5.6}, "Ge 4p": {"electrons_per_atom": 2.4, "centre_eV": null, "lower_mark_eV": null, "upper_mark_eV": -1.8}, "Si 3p": {"electrons_per_atom": 2.4, "centre_eV": null, "lower_mark_eV": null, "upper_mark_eV": -2.1}, "As 4s": {"electrons_per_atom": 1.7, "centre_eV": -10.93, "lower_mark_eV": -12.8, "upper_mark_eV": -5.0}, "As 4p": {"electrons_per_atom": 4.0, "centre_eV": -2.83, "lower_mark_eV": -6.8, "upper_mark_eV": -0.7}}, "shares_within_0.3_eV_of_the_valence_band_top_percent": {"As 4p": 88, "Cd 4d": 3, "Ge 4p": 2, "Si 3p": 1, "As 4s": 1, "the rest": 5}, "shares_within_0.3_eV_of_the_conduction_band_bottom_percent": {"As 4s": 29, "As 4p": 20, "Ge 4s": 14, "Ge 4p": 1, "the rest": 36}, "shares_of_the_highest_filled_state_percent": {"As 4p": 89, "Cd 4d": 3, "Ge 4p": 3, "the rest": 5}, "shares_of_the_lowest_empty_state_percent": {"As 4s": 35, "Ge 4s": 15, "As 4p": 10, "the rest": 41}}, "ground_state": {"method": "r²SCAN+rVV10", "program": "our DFT code", "energy_above_hull_meV_per_atom": 0, "magnetic_order": "none"}, "notes_on_the_results": {"notes": ["Part of Ge 4p lies far down, among the s bands, which pull its lower mark down to −11.5 eV, and can pull its centre too, which comes out at −4.86 eV, so neither is given as a value.", "Part of Si 3p lies far down, among the s bands, which pull its lower mark down to −11.5 eV, and can pull its centre too, which comes out at −5.25 eV, so neither is given as a value.", "At the conduction-band bottom the band is so light that few k-points lie near it, so the shares within 0.3 eV of it may be off by 10 points.", "The remaining notes are on the crystal's structure and ground state.", "At its size, the gap in r²SCAN+rVV10 is typically 20 to 40% too narrow, by our tests, and can be under half the real one."]}, "run_times": {"this_property": ["Our DFT code, r²SCAN+rVV10 single point with density of states (8 atoms, 6×6×6 k-mesh, 11×11×11 k-mesh for the density of states): 26 s on 16 vCPUs (AMD EPYC)."]}}